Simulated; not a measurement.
{"formula": "BaTi(AsO4)2", "space_group": "C2/m", "property": "refractive index and optical absorption", "method": {"name": "r²SCAN by independent particles, moved to HSE06's gap, without excitons, local fields, phonons or spin–orbit coupling", "program": "dft", "known_error": "In our tests on 54 crystals with direct gaps over 1.2 eV, it missed the refractive index measured below the gap by 3% on average, while Abbe numbers were about a quarter too high, and absorption near the edge was often only half the measured."}, "notes": ["The onsets share the error of HSE06's gap. In our tests on 35 oxides of early transition metals to which it gave over 4 eV, HSE06's gap was always wider than the measured one, mostly an edge of absorption, by 1.0 eV on average.", "Coordinates of k are in the reciprocal axes of the conventional cell.", "The remaining notes are on the crystal's structure and ground state.", "In a wide-gap oxide of Ti, V, Nb, Ta, Mo or W, the gap in r²SCAN is typically 0 to 15% below the measured edge of absorption, by our tests."], "structure": {"cell": {"a": 8.374, "b": 5.444, "c": 7.82, "beta": 94.44}, "sites": [["Ba", "2a", 0, 0, 0], ["Ti", "2c", 0, 0, 0.5], ["As", "4i", 0.3702, 0, 0.7053], ["O", "4i", 0.226, 0, 0.5433], ["O", "4i", 0.3118, 0, 0.9032], ["O", "8j", 0.0134, 0.2477, 0.3175]], "relaxed_in": "r²SCAN", "starting_structure": "a calculated one from the Materials Project"}, "values": {"refractive_index_at_long_wavelengths": 1.83, "electronic_permittivity": 3.35, "refractive_index_at_589_nm": 1.87, "refractive_index_at_589_nm_by_polarisation": {"along b": 1.85, "at 27° from c": 1.86, "at 32° from a": 1.9}, "birefringence_at_long_wavelengths": 0.044, "birefringence_at_589_nm": 0.049, "abbe_number": 31, "onset_of_direct_absorption_at_1_per_μm_eV": 4.81, "onset_above_band_gap_eV": 0.46, "onset_of_direct_absorption_at_10_per_μm_eV": 5.11, "direct_absorption_at_589_nm_per_μm": 0, "efficiency_of_an_ideal_solar_cell_0.5_μm_thick_by_direct_absorption_percent": 0.0}, "ground_state": {"method": "r²SCAN", "program": "dft", "energy_above_hull_meV_per_atom": 0, "magnetic_order": "none"}, "notes_on_the_results": {"notes": ["Every transition is moved up by 1.31 eV, which makes the least direct gap 4.38 eV, as in HSE06. The band gap in HSE06 is 4.35 eV, and without phonons nothing is absorbed between the two.", "The transition across r²SCAN's least direct gap, at the zone-boundary point k = (1, 0, 0), is forbidden or nearly so: its Kane energy 2|p|²/m is under 0.01 eV. No transition at that point up to 3.0 eV higher has a mean Kane energy of 1 eV.", "Direct absorption that is under 1 per μm, but can still matter in a thick piece, begins at the least direct gap of 4.38 eV.", "Some polarisation reaches 1 per μm at 4.68 eV, and at 4.96 eV all of them do, a spread of 0.28 eV. The first polarisation lies at 31° from a and the last at 39° from c, 78° apart.", "Up to 11 eV, the mean ε₂, smoothed, has peaks of 4.1 at 5.6 eV, 1.9 at 6.9 eV and 3.4 at 8.0 eV."]}, "run_times": {"this_property": ["HSE06 single point with band energies (12 atoms, 30 k-points, bands at 5 k-points): 16 s on 16 vCPUs (AMD EPYC).", "r²SCAN single point with independent-particle optics, 2 runs (12 atoms, 96 k-points): 15 s (1 k-point for the optics, 30 empty bands) and 2.4 min (48 empty bands) on 4 vCPUs (AMD EPYC).", "Together these used 15 vCPU-minutes."]}}